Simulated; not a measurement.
{"formula": "NiFeBr6", "space_group": "C2/m", "property": "magnetic ground state among collinear orders", "method": {"name": "r²SCAN+U+rVV10 (U = 2.4 eV on Ni and 2.5 eV on Fe)", "program": "dft", "known_error": "On oxides and halides with a U in our tests, it told rightly whether a magnet has a net moment or is an antiferromagnet in 158 of 184, missed measured ordered moments by 0.3 μB on average, and gave an order to 10 of 11 that really have none. Its competing phases and elements may have used any of our builds. Put on one zero, their energies agreed within 0.13 meV per atom in nine of ten, but about one magnetic run in fifty ended in another state."}, "notes": ["The moments are spins alone, and a site's is that within a sphere whose radius is about 0.4 of its atom's shortest bond.", "A label such as Br1 counts that element's sites, in the structure's order."], "caution": "Some of these results are doubtful; see the notes after them.", "structure": {"cell": {"a": 6.39, "b": 11.072, "c": 6.172, "beta": 98.65}, "sites": [["Ni", "2a", 0, 0, 0], ["Fe", "2c", 0, 0, 0.5], ["Br", "4i", 0.317, 0, 0.2877], ["Br", "8j", 0.1566, 0.156, 0.7727]], "relaxed_in": "r²SCAN+U+rVV10 (U = 2.4 eV on Ni and 2.5 eV on Fe)", "starting_structure": "a calculated one from the Alexandria database"}, "values": {"magnetic_order": "antiferromagnetic", "kind_of_order_is_decided_in_this_method": true, "net_moment_μB_per_formula_unit": 0.0, "site_moments_μB": {"Ni": [1.43, -1.43], "Fe": [3.95, -3.95], "Br1": [0.16, -0.16], "Br2": [0.1, -0.1]}, "list_of_orders": [{"order": "the ground state's order (spins opposed in all of the Fe–Ni pairs at 3.11 Å, all of the Ni–Ni pairs at 6.34 Å and none at 6.38 Å)", "energy_meV_per_magnetic_atom": -10.2}, {"order": "Fe opposed to Ni (spins opposed in all of the Fe–Ni pairs at 3.11 Å, none of the Ni–Ni pairs at 6.34 Å and none at 6.38 Å)", "energy_meV_per_magnetic_atom": -6.1}, {"order": "parallel spins", "energy_meV_per_magnetic_atom": 0}]}, "ground_state": {"method": "r²SCAN+U+rVV10", "program": "dft", "energy_above_hull_meV_per_atom": 125}, "notes_on_the_results": {"notes": ["By their coarse meshes of k-points, the list's energies can be several meV off.", "Spins are opposed in all of the Fe–Ni pairs at 3.09 Å. The spins form alternating (011) layers, 2.7 Å apart.", "This is the lowest state found from 15 collinear starts. The list's distances and energies, per Ni or Fe atom, are from rougher runs with fewer k-points, on the structure relaxed from parallel spins. With the two compared states relaxed and with the full k-points, this state lies 12.1 meV per Ni or Fe atom below parallel spins. The list leaves out further states, from +1.7 up.", "The electrons with a U may settle in several states, and this is the lowest that a search found in this cell.", "The crystal comes out as a metal with its U, which suits insulators: a U favours moments, and an order of charges or orbitals that would open a gap can be missed."]}}